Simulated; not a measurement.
{"formula": "Na3Bi2NpS6", "space_group": "C2/m", "property": "electric field gradients and quadrupole couplings", "method": {"name": "r²SCAN", "program": "dft", "known_error": "In our tests on 74 crystals, none a known magnet or with a U, 83 quadrupole couplings lay typically 10% from the measured ones, but small ones can be far off, and in four salts with nearly degenerate d orbitals Fe's Mössbauer splittings were mostly 1.6 to 3 times too large."}, "notes": ["The gradients are for atoms at rest. Vzz is the tensor's principal value of largest size. A coupling is the size of eQVzz/h, for the isotope's tabulated quadrupole moment Q (Stone, IAEA, INDC(NDS)-0833, 2021, and for Bi arXiv:2503.19488). A site's number counts its element's sites in the structure's order. The gradients are calculated with harder PAW data than usual, which can change the gradients at elements other than Bi by about a tenth.", "Spin–orbit coupling is left out, which can move the gradients at and beside Bi and Np. In our tests it moved some heavy elements' by next to nothing, and Bi's in Bi₂Se₃ by over half.", "The gradients are those of the magnetic state, whose order, uneven filling of the orbitals or slight distortion can give a site a gradient or an asymmetry that the structure's symmetry forbids. Where it makes a site's atoms differ, the largest is given. An NQR line leaves out the hyperfine field of that order, which would split it.", "The remaining notes are on the crystal's structure and ground state.", "A partly filled 5f shell has several states in r²SCAN, and a calculation can end in one that is up to 0.1 eV per atom above the lowest, with another gap and another ranking of the magnetic orders.", "The ground state's moments on neptunium are the spins alone, without the orbital moments that spin–orbit coupling brings. The real moments on neptunium, and their order, may be quite different, or they may vanish.", "r²SCAN puts the filled 5f levels of neptunium too high and the empty ones too low, so the real gap may be much wider than r²SCAN's.", "The ground state's two gaps alone don't show whether spin–orbit coupling has inverted the bands.", "With spin–orbit coupling a gap in r²SCAN is usually too narrow, unless the bands are inverted, so it needn't be nearer the real one than the gap without.", "r²SCAN can choose the wrong magnetic order, or give one to a crystal that really has none."], "caution": "Some of these results are doubtful; see the notes after them.", "values": {"sites": {"Na1": {"Vzz_1e21_V_per_m2": -0.138, "asymmetry": 0.71, "isotope": "23Na", "quadrupole_coupling_size_MHz": 0.346, "highest_NQR_line_MHz": 0.187}, "Na2": {"Vzz_1e21_V_per_m2": -0.089, "asymmetry": 0.84, "isotope": "23Na", "quadrupole_coupling_size_MHz": 0.224, "highest_NQR_line_MHz": 0.124}, "Bi": {"Vzz_1e21_V_per_m2": -2.18, "asymmetry": 0.04, "Vzz_axis": "at 55° to its shortest bond (to S)", "isotope": "209Bi", "quadrupole_coupling_size_MHz": 22.3, "highest_NQR_line_MHz": 3.71}, "Np": {"Vzz_1e21_V_per_m2": null}, "S1": {"Vzz_1e21_V_per_m2": -6.22, "asymmetry": 0.07, "isotope": "33S", "quadrupole_coupling_size_MHz": 10.4, "highest_NQR_line_MHz": 5.22}, "S2": {"Vzz_1e21_V_per_m2": -6.15, "asymmetry": 0.06, "isotope": "33S", "quadrupole_coupling_size_MHz": 10.3, "highest_NQR_line_MHz": 5.16}}}, "structure": {"cell": {"a": 7.035, "b": 12.183, "c": 7.113, "beta": 109.21}, "sites": [["Na", "2a", 0, 0, 0], ["Na", "4g", 0, 0.33, 0], ["Bi", "4h", 0, 0.1664, 0.5], ["Np", "2d", 0, 0.5, 0.5], ["S", "4i", 0.2469, 0, 0.7381], ["S", "8j", 0.2452, 0.3339, 0.7374]], "relaxed_in": "r²SCAN", "starting_structure": "a calculated one from the Alexandria database"}, "ground_state": {"method": "r²SCAN", "program": "dft", "energy_above_hull_meV_per_atom": 2, "magnetic_order": "antiferromagnetic", "kind_of_order_is_decided_in_this_method": false}, "notes_on_the_results": {"notes": ["In 10²¹ V/m², Vzz comes out as +1.15 (asymmetry 0.35) at Np. That isn't given as a value, since the f shell may be partly filled, and this calculation can't be relied on for which of its orbitals are filled.", "By Löwdin's projections, Bi's p orbital along the axis of Vzz holds 0.72 electrons, and the two across it 0.70 each on average. These counts move charge from anions to cations, so they compare only between sites with like neighbours, and to about 0.03 electron. In our tests an imbalance of under 0.2 electron followed the gradient poorly.", "Where the asymmetry is near 1, Vzz's sign and axis say little.", "The remaining notes are on the crystal's structure and ground state.", "Its orders lie further apart than couplings of spins could put them, mostly by their fillings of the 5f orbitals, so the order is in doubt."]}, "run_times": {"this_property": ["r²SCAN single point with electric field gradients (24 atoms, 80 k-points, spin-polarised, 800 eV cutoff): 17 min on 32 vCPUs (Intel Xeon).", "r²SCAN single point (24 atoms, 80 k-points, spin-polarised): 6.0 min on 16 vCPUs (Intel Xeon).", "Together these used 11 vCPU-hours."]}}